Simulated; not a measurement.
{"formula": "RbSrIrH6", "space_group": "F-43m", "property": "relaxed structure and formation energy", "method": {"name": "r²SCAN", "program": "dft", "known_error": "On compounds other than oxides and halides in our tests, it missed measured formation enthalpies by 0.06 eV per atom and volumes by 1.6% on average. Its competing phases and elements may have used any of our builds. Put on one zero, their energies agreed within 0.13 meV per atom in nine of ten, but about one magnetic run in fifty ended in another state."}, "notes": ["A learned potential took the relaxation's first steps, and DFT finished it. No distortion of lower symmetry was looked for, except any that an order of spins or orbitals brings, so the crystal may be unstable against one.", "The values with spin–orbit coupling rest on a further run, with no atom moved. All the others leave it out.", "The hull is built from a list of measured and predicted phases of these elements, in the same method. Most of those were relaxed by a learned potential and then loosely by DFT, which in a few left the potential's cell as it was.", "In our tests the cohesive energies of 22 transition metals missed by 0.4 eV per atom on average, and a compound carries its elements' errors in proportion.", "The formation energy leaves out zero-point energy, which matters with so much hydrogen.", "The formation energy is relative to bcc Rb, fcc Sr (ferromagnetic in r²SCAN, unlike the real metal; the moments lower that metal by about 8 meV per Sr atom), fcc Ir and H₂ molecules.", "Our list of phases has no other structure of this formula, so none was compared.", "The gap in r²SCAN is typically 20 to 30% too narrow, by our tests.", "With spin–orbit coupling a gap in r²SCAN is usually too narrow, so it needn't be nearer the real one than the gap without."], "structure": {"cell": {"a": 7.922}, "sites": [["Rb", "4a", 0, 0, 0], ["Sr", "4b", 0.5, 0.5, 0.5], ["Ir", "4c", 0.25, 0.25, 0.25], ["H", "24g", 0.0383, 0.25, 0.25]], "relaxed_in": "r²SCAN", "before_relaxation": {"source": "a calculated one, made by putting other elements into a structure from the Materials Project or the Crystallography Open Database and relaxing it with the learned potential PET-OMat", "space_group": "F-43m", "cell": {"a": 7.973}, "sites": [["Rb", "4a", 0, 0, 0], ["Sr", "4b", 0.5, 0.5, 0.5], ["Ir", "4c", 0.25, 0.25, 0.25], ["H", "24g", 0.0382, 0.25, 0.25]]}}, "values": {"formation_energy_eV_per_atom": -0.597, "energy_above_hull_meV_per_atom": 0, "cohesive_energy_eV_per_atom": 3.23, "band_gap_eV": 3.45, "gap_is_direct": false, "least_direct_gap_eV": 3.49, "density_g_per_cm3": 4.96, "volume_Å3_per_atom": 13.81, "magnetic_order": "none", "formation_energy_with_spin_orbit_eV_per_atom": -0.596, "band_gap_with_spin_orbit_eV": 3.09, "least_direct_gap_with_spin_orbit_eV": 3.2, "dimensions_of_bonding": 3, "is_polar": false, "nearest_neighbours_Å": {"Ir–H": 1.68, "Rb–H": 2.82, "Sr–H": 2.82}, "neighbours": {"Rb": "12 H at 2.82 Å [distorted RbH₁₂ cuboctahedron]", "Sr": "12 H at 2.82 Å [distorted SrH₁₂ cuboctahedron]", "Ir": "6 H at 1.68 Å [IrH₆ octahedron]", "H": "1 Ir at 1.68 Å, 2 Rb at 2.82 Å and 2 Sr at 2.82 Å"}, "shortest_distances_of_other_pairs_Å": {"Rb–Ir": 3.43, "Sr–Ir": 3.43, "Rb–Sr": 3.96}, "lowest_mixture_of_other_formulas": [{"formula": "Sr3Ir2H12", "space_group": "P-3m1", "share_of_atoms": 0.63, "formation_energy_eV_per_atom": -0.68, "structure_is_by_analogy": true}, {"formula": "Rb3IrH6", "space_group": "Fm-3m", "share_of_atoms": 0.37, "formation_energy_eV_per_atom": -0.444, "structure_is_from": "OQMD"}], "energy_above_that_mixture_meV_per_atom": -5}, "notes_on_the_results": {"notes": ["Through its 12 H, Sr shares faces with 4 Ir, and corners with 12 Sr. Through its 6 H, Ir shares faces with 4 Sr. That count leaves out Rb.", "No moments survive from a start with parallel spins.", "The band gap is indirect, from Γ to X. The least direct gap lies at X."]}, "run_times": {"relaxation_and_ground_state": ["r²SCAN single point, 3 runs (9 atoms): from 3 s (4×4×4 k-mesh, spin-polarised) to 4 s (4×4×4 k-mesh) on 4 vCPUs (AMD EPYC), summing to 11 s.", "r²SCAN relaxation (9 atoms, 4×4×4 k-mesh, 5 steps): 5 s on 4 vCPUs (AMD EPYC).", "r²SCAN single point with band energies, 2 runs (9 atoms, 4×4×4 k-mesh): 5 s (bands at 33 k-points) and 5 s (bands at 6 k-points) on 4 vCPUs (AMD EPYC).", "r²SCAN+SOC single point with band energies (9 atoms, 4×4×4 k-mesh, bands at 9 k-points): 7 s on 4 vCPUs (AMD EPYC).", "r²SCAN+SOC single point with band energies (9 atoms, 4×4×4 k-mesh, with a search for the band edges over many further k-points): 6 s on 16 vCPUs (AMD EPYC).", "Together these used 3.8 vCPU-minutes."]}}